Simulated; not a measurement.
{"formula": "K2Si2O5", "space_group": "Cc", "property": "relaxed structure and ground state", "method": {"name": "B3LYP", "program": "dft", "in_general": "The crystal is relaxed with density functional theory in a plane-wave PAW code, using B3LYP, a hybrid functional that was fitted to molecules, with a fifth of exact exchange, with spin. DFT starts from a learned potential's guess (PET-MAD or PET-OMat) where that lies near the starting structure, and from the starting structure too where the guess goes far. A few collinear magnetic orders are tried wherever a moment survives, and the relaxation keeps the starting symmetry unless such an order lowers it. All this is at 0 K, for perfectly ordered crystals, without zero-point energy, spin–orbit coupling, a Hubbard U or long-range dispersion forces. Here r²SCAN relaxes each crystal first and searches its magnetic orders. B3LYP then relaxes it again on a coarser k-mesh, and its energy is corrected to the usual mesh by the change that r²SCAN shows between the two. In HSE06, where we tested it, that leaves an error of about 2 meV per atom in an insulator, and up to 20 in a metal. Where both functionals give a crystal no moments and a gap of over 0.15 eV, and r²SCAN shows that the coarser mesh displaces its structure, that is corrected in the same way."}, "values": {"volume_Å3_per_atom": 16.04, "density_g_per_cm3": 2.47, "formation_energy_eV_per_atom": -2.728, "band_gap_eV": 6.26, "least_direct_gap_eV": 6.26, "magnetic_order": "none"}, "structure": {"cell": {"a": 16.865, "b": 11.389, "c": 10.112, "beta": 116.88}, "sites": [["K", "4a", 0, 0.0161, 0], ["K", "4a", 0.033, 0.2254, 0.7561], ["K", "4a", 0.0651, 0.4723, 0.9205], ["K", "4a", 0.1635, 0.2208, 0.5876], ["K", "4a", 0.3233, 0.2343, -0.0178], ["K", "4a", 0.3689, 0.2446, 0.3865], ["Si", "4a", 0.1067, 0.2739, 0.202], ["Si", "4a", 0.2093, 0.0351, 0.3383], ["Si", "4a", 0.2217, 0.4834, 0.7897], ["Si", "4a", 0.336, 0.0131, 0.6867], ["Si", "4a", 0.3431, 0.4778, 0.6306], ["Si", "4a", 0.4517, 0.2517, 0.7931], ["O", "4a", 0.0431, 0.2943, 0.2864], ["O", "4a", 0.0506, 0.2438, 0.0334], ["O", "4a", 0.1315, 0.0523, 0.7506], ["O", "4a", 0.1683, 0.3757, 0.8056], ["O", "4a", 0.1616, 0.3978, 0.2246], ["O", "4a", 0.1829, 0.1767, 0.3054], ["O", "4a", 0.2503, 0.0237, 0.5206], ["O", "4a", 0.2597, 0.447, 0.6691], ["O", "4a", 0.2948, -0.0121, 0.8044], ["O", "4a", 0.3059, 0.4772, 0.4481], ["O", "4a", 0.3764, 0.1476, 0.723], ["O", "4a", 0.3905, 0.4046, 0.2058], ["O", "4a", 0.4053, 0.0857, 0.2047], ["O", "4a", 0.4102, 0.3623, 0.676], ["O", "4a", 0.4746, 0.2839, 0.9575]], "relaxed_in": "B3LYP", "starting_structure": "a measured one from the Crystallography Open Database", "before_relaxation": {"space_group": "Cc", "cell": {"a": 16.322, "b": 11.243, "c": 9.919, "beta": 115.97}, "sites": [["K", "4a", 0, 0.0149, 0], ["K", "4a", 0.0161, 0.2396, 0.7638], ["K", "4a", 0.0547, 0.4792, 0.95], ["K", "4a", 0.1553, 0.2254, 0.6055], ["K", "4a", 0.3037, 0.2333, 0.0013], ["K", "4a", 0.3578, 0.2432, 0.4129], ["Si", "4a", 0.1009, 0.27, 0.2184], ["Si", "4a", 0.1951, 0.0246, 0.3571], ["Si", "4a", 0.2157, 0.486, 0.8062], ["Si", "4a", 0.3231, 0.0186, 0.7031], ["Si", "4a", 0.3374, 0.4822, 0.6475], ["Si", "4a", 0.4413, 0.2522, 0.8048], ["O", "4a", 0.0373, 0.2969, 0.3052], ["O", "4a", 0.0428, 0.2431, 0.0485], ["O", "4a", 0.1147, 0.0592, 0.7687], ["O", "4a", 0.1551, 0.384, 0.8209], ["O", "4a", 0.1637, 0.3885, 0.2445], ["O", "4a", 0.1739, 0.1672, 0.3204], ["O", "4a", 0.2318, 0.0157, 0.5409], ["O", "4a", 0.2513, 0.4411, 0.6821], ["O", "4a", 0.2847, 0.0087, 0.8315], ["O", "4a", 0.3049, 0.4824, 0.4651], ["O", "4a", 0.3608, 0.1557, 0.713], ["O", "4a", 0.3781, 0.3965, 0.2247], ["O", "4a", 0.3949, 0.0816, 0.2278], ["O", "4a", 0.411, 0.3718, 0.6987], ["O", "4a", 0.4587, 0.2742, 0.9705]]}}, "measured": ["Measured at 150 K: a = 16.322 Å, b = 11.243 Å, c = 9.919 Å and β = 115.97° (Acta Crystallographica B, 1998; COD 2003026). The relaxed volume is 5.9% larger. In the measured cell, the relaxed fractional coordinates put every atom within 0.28 Å of its measured place."], "notes_on_the_results": {"notes": ["Relaxed K₂Si₂O₅: space group Cc, 54 atoms in the primitive cell, 16.04 Å³ per atom, 2.47 g/cm³", "Neighbours: K1 has 6 O at 2.62 to 3.13 Å [1 more O at 3.41 Å]. K2 has 6 O at 2.59 to 2.92 Å [KO₆ octahedron, uneven bonds, angles 81 to 108°]. K3 has 6 O at 2.67 to 3.24 Å and 1 K at 3.19 Å [2 more O at 3.42 to 3.51 Å]. K4 has 8 O at 2.74 to 3.32 Å [1 more O at 3.51 Å]. K5 has 8 O (4 at 2.65 to 2.90 and 4 at 3.25 to 3.30 Å) [2 more O at 3.66 to 3.74 Å]. K6 has 9 O (7 at 2.72 to 3.02 and 2 at 3.52 to 3.57 Å), 1 K at 3.37 Å and 2 Si at 3.46 Å [2 more O at 3.80 to 3.82 Å]. Si1, Si2, Si3, Si4, Si5 and Si6 have 4 O at 1.56 to 1.67 Å [SiO₄ tetrahedron, angles 100 to 117°]. O1, O6, O8 and O14 have 2 Si at 1.65 to 1.67 Å (140 to 146° apart) and 2 K at 2.92 to 3.24 Å. O2, O4, O12, O13 and O15 have 1 Si at 1.57 Å and 4 K at 2.65 to 2.92 Å. O3 has 1 Si at 1.56 Å and 3 K (1 at 2.59, 1 at 2.62 and 1 at 2.74 Å). O5 has 2 Si at 1.64 and 1.65 Å (166° apart) and 1 K at 2.88 Å. O7 and O9 have 2 Si at 1.65 to 1.66 Å (151° apart) and 2 K (1 at 2.89 to 2.92 and 1 at 3.25 to 3.28 Å). O10 has 2 Si at 1.65 and 1.66 Å (144° apart) and 3 K (1 at 3.02, 1 at 3.07 and 1 at 3.30 Å). O11 has 2 Si at 1.64 and 1.65 Å (158° apart) and 4 K at 3.28 to 3.52 Å. The shortest Si–Si distance is 3.12 Å and K–Si 3.43 Å.", "Formation energy: −2.728 eV per atom, from bcc K (space group Im-3m), Si (space group Fd-3m) and O₂ molecules.", "Magnetism: no moments.", "r²SCAN had relaxed the crystal to 15.32 Å³ per atom.", "Band gap (B3LYP): 6.26 eV, direct, at Γ. On this structure r²SCAN's gap is 4.91 eV, and direct."]}, "run_times": {"this_calculation": ["The learned potential PET-MAD, first guess at the structure, which DFT may not use (54 atoms): 21 s on 4 vCPUs (AMD EPYC).", "r²SCAN single point, 3 runs (54 atoms): from 24 s (4 k-points) to 60 s (48 k-points) on 4 vCPUs (AMD EPYC), summing to 2.1 min.", "r²SCAN single point (54 atoms, 48 k-points): 24 s on 16 vCPUs (AMD EPYC).", "r²SCAN relaxation (54 atoms, 12 k-points, 6 steps): 76 s on 4 vCPUs (Intel Xeon 6975P-C).", "B3LYP relaxation (54 atoms, 4 k-points, 8 steps): 1.8 min on 16 vCPUs (Intel Xeon).", "r²SCAN single point with band energies, 2 runs (54 atoms, 12 k-points): 15 s (bands at 5 k-points) and 62 s (bands at 47 k-points) on 16 vCPUs (AMD EPYC).", "B3LYP single point (54 atoms, 9 k-points): 32 s on 32 vCPUs (AMD EPYC).", "Together these used 87 vCPU-minutes."]}}